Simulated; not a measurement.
{"formula": "TaSbO5", "space_group": "C2/c", "property": "band gap", "method": {"name": "HSE06, without phonons or spin–orbit coupling, but for the values that name the coupling", "program": "dft"}, "notes": ["HSE06's band edges were sought on its k-mesh, at points where the ground state's bands lie at or near their edges, and where its own levels pointed to a narrower gap. So a place that symmetry doesn't fix is usually taken from those bands, and is only rough.", "The change that spin–orbit coupling makes to the gap is from HSE06 made self-consistent with it.", "Coordinates of k are in the reciprocal axes of the conventional cell."], "caution": "The crystal's structure or ground state is in some doubt; see the notes after the results.", "structure": {"cell": {"a": 8.423, "b": 6.19, "c": 7.207, "beta": 115}, "sites": [["Ta", "4e", 0, 0.4673, 0.25], ["Sb", "4a", 0, 0, 0], ["O", "4e", 0, 0.1252, 0.25], ["O", "8f", 0.0129, 0.313, 0.9568], ["O", "8f", 0.2483, 0.4683, 0.3666]], "relaxed_in": "r²SCAN", "starting_structure": "a calculated one from the Alexandria database"}, "values": {"band_gap_eV": 4.4, "gap_type": "indirect", "valence_top_at": "Γ", "conduction_bottom_at": "near k = (0, 0.8, 0)", "least_direct_gap_eV": 4.77, "least_direct_gap_at": "near k = (0, 0.2, 0)", "band_gap_with_spin_orbit_eV": 4.39, "least_direct_gap_with_spin_orbit_eV": 4.76}, "ground_state": {"method": "r²SCAN", "program": "dft", "energy_above_hull_meV_per_atom": 13, "band_gap_eV": 3.27, "band_gap_with_spin_orbit_eV": 3.25, "magnetic_order": "none"}, "notes_on_the_results": {"notes": ["The remaining notes are on the crystal's structure and ground state.", "The crystal lies 13 meV per atom above another structure of this formula, one from our own calculations in space group Cc."], "on_the_method": {"known_error": "In our tests on 35 oxides of early transition metals to which it gave over 4 eV, HSE06's gap was always wider than the measured one, mostly an edge of absorption, by 1.0 eV on average."}}, "run_times": {"this_property": ["HSE06 single point with band energies, 2 runs (14 atoms): 9 s (30 k-points, bands at 1 k-point) and 18 s (45 k-points, bands at 7 k-points) on 16 vCPUs (AMD EPYC).", "HSE06+SOC single point with band energies (14 atoms, 30 k-points, bands at 1 k-point): 2.0 min on 16 vCPUs (Intel Xeon).", "Together these used 39 vCPU-minutes."]}}